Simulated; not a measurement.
{"formula": "CuZrTiO5", "space_group": "P2_12_12_1", "property": "dielectric response", "method": {"name": "r²SCAN finite displacements for the vibrations and the Born charges, by forces and Berry phases, and HSE06 perturbation theory for the electronic permittivity, at 0 K, in its magnetic order", "program": "dft", "known_error": "In our tests of this method on magnetic insulators in which HSE06 gave a value, most of them with a U, the electronic permittivity was typically 5% from the measured one (12 crystals, whose mean errors reached 10%), and the static one typically 7% (15, many measured at room temperature, whose mean errors reached 21%)."}, "notes": ["Perturbation theory here doesn't take r²SCAN with spin, so the electronic permittivity is HSE06's, on the same structure.", "The indices and the reflectance, at normal incidence, hold well below the gap and above the vibrations, and the polarisability is by Clausius and Mossotti's relation. A single permittivity is a mean over directions, and the single index and the reflectance follow from the mean electronic permittivity. The principal indices are listed lowest first, and the birefringence is their spread.", "Tensors have x along a and y in the plane of a and b, and a Born tensor is that of the atom at its site's listed position, with a row for each direction of the field. An element's sites are numbered in the structure's order.", "The listed frequencies are harmonic, at Γ and transverse, with each degenerate set given once. Stability away from Γ wasn't calculated.", "The static permittivity is for a cell that keeps its shape, so it leaves out any part from a piezoelectric strain.", "The remaining notes are on the crystal's structure and ground state.", "r²SCAN can choose the wrong magnetic order, or give one to a crystal that really has none."], "caution": "The crystal's structure or ground state is in some doubt; see the notes after the results.", "structure": {"cell": {"a": 3.591, "b": 6.725, "c": 14.679}, "sites": [["Cu", "4a", 0.0011, 0.0911, 0.2544], ["Zr", "4a", 0.0859, 0.1691, 0.9037], ["Ti", "4a", 0.1048, 0.6509, 0.9249], ["O", "4a", 0.0803, 0.3363, 0.1899], ["O", "4a", 0.0904, 0.3835, 0.016], ["O", "4a", 0.1047, 0.8488, 0.0376], ["O", "4a", 0.1152, 0.447, 0.8401], ["O", "4a", 0.1188, 0.8714, 0.851]], "relaxed_in": "r²SCAN", "starting_structure": "a measured one from the Crystallography Open Database"}, "values": {"static_permittivity": 21.7, "electronic_permittivity": 4.86, "ionic_permittivity": 16.8, "refractive_index": 2.2, "principal_refractive_indices": [2.141, 2.198, 2.27], "birefringence": 0.129, "reflectance_below_the_gap": 0.141, "electronic_polarisability_Å3_per_formula_unit": 11.9, "static_permittivity_tensor": [[24.4, 0, 0], [0, 25.9, 0], [0, 0, 14.7]], "electronic_permittivity_tensor": [[4.83, 0, 0], [0, 5.15, 0], [0, 0, 4.58]], "born_charges_e": [{"site": "Cu", "mean": 1.94, "tensor": [[1.63, 0.24, 0.11], [0.32, 1.88, -0.56], [0.34, -0.63, 2.31]]}, {"site": "Zr", "mean": 5.34, "tensor": [[5.6, 0.01, 0.15], [0.02, 5.6, 0.12], [-0.01, 0.15, 4.83]]}, {"site": "Ti", "mean": 5.61, "tensor": [[6.11, 0.11, -0.05], [0.04, 6.1, 0.07], [-0.09, 0.07, 4.63]]}, {"site": "O1", "mean": -2.25, "tensor": [[-2.32, 0.02, 0.24], [0.01, -2.21, -0.01], [0.19, -0.08, -2.23]]}, {"site": "O2", "mean": -2.66, "tensor": [[-2.99, -0.07, 0.09], [0, -2.26, 0.09], [-0.04, 0.17, -2.74]]}, {"site": "O3", "mean": -2.99, "tensor": [[-5.22, 0.04, -0.01], [0.01, -1.64, -0.31], [-0.06, -0.43, -2.12]]}, {"site": "O4", "mean": -2.45, "tensor": [[-1.36, -0.09, 0.15], [-0.04, -3.6, -0.66], [0.27, -0.62, -2.4]]}, {"site": "O5", "mean": -2.53, "tensor": [[-1.43, 0.02, 0.13], [0.01, -3.88, 0.73], [0.27, 0.72, -2.29]]}], "infrared_active_frequencies_cm-1": [83, 92, 109, 110, 117, 120, 128, 133, 137, 139, 150, 166, 169, 178, 188, 191, 193, 206, 207, 215, 229, 245, 246, 249, 263, 269, 280, 304, 306, 327, 327, 334, 344, 359, 367, 373, 378, 386, 390, 390, 393, 400, 418, 419, 422, 458, 480, 487, 488, 489, 499, 506, 523, 525, 543, 548, 575, 593, 598, 630, 631, 640, 672, 676, 703, 703, 708, 751, 754], "permittivity_that_each_adds": [0.04, 0.02, 0.73, 0.03, 0.07, 0.01, 0.04, 0.87, 0.0, 0.14, 0.09, 0.02, 0.25, 0.17, 0.64, 0.02, 0.08, 0.04, 3.61, 0.02, 0.08, 0.13, 0.25, 0.75, 0.08, 0.28, 0.07, 0.13, 0.06, 0.2, 0.0, 0.01, 1.63, 0.49, 0.0, 0.08, 0.0, 0.38, 0.19, 0.24, 0.06, 0.52, 0.88, 0.9, 0.24, 0.0, 0.03, 0.01, 0.01, 0.04, 0.0, 0.16, 0.0, 0.01, 0.83, 0.06, 0.82, 0.01, 0.0, 0.02, 0.13, 0.01, 0.02, 0.0, 0.0, 0.0, 0.07, 0.0, 0.0], "other_optical_frequencies_cm-1": [50, 69, 119, 134, 166, 185, 221, 232, 253, 254, 309, 318, 358, 373, 397, 407, 461, 487, 517, 556, 575, 589, 631, 752], "highest_polar_longitudinal_frequency_cm-1": 830}, "ground_state": {"method": "r²SCAN", "program": "dft", "energy_above_hull_meV_per_atom": 28, "magnetic_order": "antiferromagnetic"}, "notes_on_the_results": {"notes": ["Of the 16.8 that the ions add to the mean permittivity, 3.61 comes from the vibration at 207 cm⁻¹ (kinetic energy 34% Cu, 33% O, 18% Ti and 15% Zr) and 1.63 from that at 344 cm⁻¹ (57% O, 27% Cu and 14% Ti). The lowest vibration that adds 0.1 or more is at 109 cm⁻¹ (51% Cu and 36% Zr), and adds 0.73. The polar vibrations' mean frequency, weighted by what each adds and taken over inverse squares, is 225 cm⁻¹.", "The lowest optical vibration's kinetic energy is 37% Zr, 28% Cu, 21% O and 15% Ti, and the highest one's 86% O and 13% Ti.", "For comparison, the crystal was relaxed again and calculated wholly in PBEsol, with a U of 7 eV on Cu. Its volume there is 0.9% smaller. Its gap on the k-mesh is then 1.89 eV. That gives a mean electronic permittivity of 6.01 and a static one of 22.8, with the lowest vibration at 51 cm⁻¹. That relaxation, and any run in PBEsol with phonons or Berry phases, count in this record's times, but not in its values.", "The remaining notes are on the crystal's structure and ground state.", "Without a U, the gap in r²SCAN of a compound with moments on an open d shell can be several times too narrow."]}, "run_times": {"this_property": ["r²SCAN finite-difference Γ-point phonons with their ground state (32 atoms, 40 k-points, spin-polarised): 25 min on 16 vCPUs (AMD EPYC).", "r²SCAN single point with Berry-phase polarisation, 49 runs (32 atoms, 80 k-points, spin-polarised): 44 to 74 s each on 16 vCPUs (AMD EPYC), summing to 48 min.", "HSE06 single point (32 atoms, 12 k-points, spin-polarised): 95 s on 16 vCPUs (AMD EPYC).", "HSE06 DFPT permittivity and Born charges with their ground state (32 atoms, 12 k-points, further k-points of its own for the field's response, spin-polarised): 9.6 min on 32 vCPUs (AMD EPYC).", "PBEsol+U single point, 2 runs (32 atoms, 30 k-points, spin-polarised): 41 to 61 s each on 4 vCPUs (AMD EPYC).", "PBEsol+U single point (32 atoms, 112 k-points, spin-polarised): 51 s on 16 vCPUs (AMD EPYC).", "PBEsol+U search for the lowest filling of the orbitals (32 atoms, 8 k-points, spin-polarised, light settings): 45 s on 4 vCPUs (AMD EPYC).", "PBEsol+U relaxation (32 atoms, 30 k-points, spin-polarised, 6 steps): 39 s on 16 vCPUs (AMD EPYC).", "PBEsol+U single point with band energies, 3 runs (32 atoms, 112 k-points, spin-polarised): from 56 s (bands at 30 k-points) to 81 s (bands at 55 k-points) on 16 vCPUs (AMD EPYC), summing to 3.5 min.", "PBEsol+U DFPT Γ-point phonons, permittivity and Born charges with their ground state (32 atoms, 40 k-points, further k-points of its own for the field's response, spin-polarised): 7.2 min on 16 vCPUs (AMD EPYC).", "Together these used 28 vCPU-hours."]}}